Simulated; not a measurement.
{"formula": "Mg4SnGe", "space_group": "R-3m", "property": "phonon spectrum", "method": {"name": "harmonic phonons by finite displacements in r²SCAN", "program": "The DFT code for the forces and phonopy 4.13 for the interpolation, with our own scripts for the force constants and sums", "known_error": "In our tests of r²SCAN on insulators without moments, the highest optical frequency at Γ, without any longitudinal shift, was typically 1.3% from the measured one (91 crystals) and the entropy at 298 K 1.2% (62), with nine in ten within about 6 and 4%, but one soft polar mode was 30% too low."}, "notes": ["The force constants are from frozen waves at 4 distinct wavevectors, on a superlattice that is at least 9 Å across.", "On a superlattice under 10 Å across the displacements may be off by 5% or more, since it has few of the long waves on which they rest.", "The sums over the modes are given whether or not the crystal survives to each temperature, and leave out anharmonicity and thermal expansion.", "An instability between the calculated wavevectors could be missed, as could a weak one to a uniform strain.", "The Debye temperature is that of a Debye spectrum with the same mean frequency, and can lie far from the usual one, which rests on the sound waves.", "The dispersion's lines are in the reciprocal axes of the conventional cell, and run from Γ up to the wave that doubles the primitive cell. A point with * is interpolated, which is least sure for the lowest branches, and can make a real mode imaginary. On a superlattice under 10 Å across, a low mode with * can be off by half or more, as one was in our test of HfVGe. Without the LO–TO splitting, its longitudinal modes may be too low at ζ = 0, and any interpolated point is less sure.", "Wavevectors q are in the reciprocal axes of the conventional cell.", "The values leave out spin–orbit coupling.", "The remaining notes are on the crystal's structure and ground state.", "With spin–orbit coupling a gap in r²SCAN is usually too narrow, so it needn't be nearer the real one than the gap without."], "caution": "Some of these results are doubtful; see the notes after them.", "values": {"has_imaginary_modes": false, "highest_frequency_cm-1": 317, "optical_frequencies_at_gamma_cm-1": [74, 74, 143, 194, 194, 204, 210, 210, 219, 227, 227, 242, 242, 242, 273], "frequencies_at_zone_boundary_cm-1": {"q = (0, 0, 3/2)": [54, 54, 65, 65, 104, 123, 195, 195, 204, 208, 211, 211, 227, 227, 235, 235, 275, 277], "q = (0, 1/2, 1)": [64, 72, 95, 110, 143, 149, 150, 152, 158, 211, 212, 216, 216, 226, 248, 249, 275, 317], "q = (1/2, 0, 1/2)": [71, 98, 110, 118, 122, 149, 156, 157, 180, 187, 190, 197, 231, 238, 242, 246, 280, 281]}, "dispersion_cm-1": {"(ζ, 0, 0)": {"ζ = 0": [0, 0, 0, 74, 74, 143, 194, 194, 205, 210, 210, 219, 227, 227, 242, 242, 242, 273], "ζ = 3/8*": [63, 84, 107, 112, 129, 140, 152, 155, 182, 198, 198, 206, 230, 231, 245, 246, 262, 295], "ζ = 3/4*": [66, 66, 91, 93, 122, 136, 166, 173, 181, 198, 207, 227, 229, 235, 249, 250, 263, 273], "ζ = 9/8*": [48, 55, 76, 78, 97, 135, 184, 184, 192, 208, 212, 217, 225, 236, 239, 248, 260, 278], "ζ = 3/2": [64, 72, 95, 110, 143, 149, 150, 152, 158, 211, 212, 216, 216, 226, 248, 249, 275, 317]}, "(ζ, ζ, 0)": {"ζ = 0": [0, 0, 0, 74, 74, 143, 194, 194, 205, 210, 210, 219, 227, 227, 242, 242, 242, 273], "ζ = 1/6*": [60, 74, 100, 101, 121, 135, 157, 163, 181, 208, 213, 218, 219, 222, 238, 255, 265, 280], "ζ = 1/4*": [79, 95, 108, 119, 127, 141, 146, 152, 169, 191, 209, 212, 222, 230, 237, 267, 273, 284], "ζ = 1/3*": [90, 93, 101, 127, 135, 136, 145, 159, 164, 174, 203, 215, 221, 244, 244, 265, 279, 287], "ζ = 1/2": [64, 72, 95, 110, 143, 149, 150, 152, 158, 211, 212, 216, 216, 226, 248, 249, 275, 317]}, "(0, 0, ζ)": {"ζ = 0": [0, 0, 0, 74, 74, 143, 194, 194, 205, 210, 210, 219, 227, 227, 242, 242, 242, 273], "ζ = 3/8*": [17, 17, 33, 74, 74, 142, 194, 194, 205, 210, 210, 217, 227, 227, 241, 241, 246, 275], "ζ = 3/4*": [34, 34, 63, 72, 72, 139, 195, 195, 204, 210, 210, 212, 227, 227, 238, 238, 256, 279], "ζ = 9/8*": [47, 47, 68, 68, 89, 131, 195, 195, 204, 209, 210, 210, 227, 227, 236, 236, 268, 280], "ζ = 3/2": [54, 54, 65, 65, 104, 123, 195, 195, 204, 208, 211, 211, 227, 227, 235, 235, 275, 277]}}, "density_of_states": {"bin_width_cm-1": 20, "percent_of_modes": [0, 0, 2, 7, 8, 5, 8, 9, 8, 8, 11, 11, 12, 7, 3, 1]}, "mean_frequency_cm-1": 180, "mean_frequency_by_element_cm-1": {"Mg": 207, "Sn": 113, "Ge": 136}, "debye_temperature_of_the_mean_frequency_K": 345, "widest_gap_cm-1": 0, "zero_point_energy_meV_per_atom": 33.4, "vibrational_free_energy_meV_per_atom": {"50 K": 33, "100 K": 30, "200 K": 13, "298 K": -15, "600 K": -143, "1000 K": -371}, "vibrational_entropy_J_per_K_mol_atoms": {"50 K": 2.7, "100 K": 9.7, "200 K": 22.6, "298 K": 31.5, "600 K": 48.3, "1000 K": 60.9}, "isochoric_heat_capacity_J_per_K_mol_atoms": {"50 K": 5.9, "100 K": 14.8, "200 K": 21.5, "298 K": 23.3, "600 K": 24.5, "1000 K": 24.8}, "isochoric_specific_heat_at_298_K_J_per_g_K": 0.484, "mean_on_site_force_constant_N_per_m": {"Mg": 66, "Sn": 112, "Ge": 89}, "rms_displacement_along_one_axis_at_298_K_Å": {"Mg": 0.107, "Sn": 0.093, "Ge": 0.092}, "rms_displacement_along_one_axis_at_0_K_Å": {"Mg": 0.061, "Sn": 0.039, "Ge": 0.044}, "rms_displacement_by_axis_at_298_K_Å": {"Mg": {"c": 0.105, "perpendicular to c": 0.108}, "Sn": {"c": 0.088, "perpendicular to c": 0.095}, "Ge": {"c": 0.09, "perpendicular to c": 0.094}}}, "structure": {"cell": {"a": 4.647, "c": 22.73}, "sites": [["Mg", "6c", 0, 0, 0.1279], ["Mg", "6c", 0, 0, 0.3785], ["Sn", "3a", 0, 0, 0], ["Ge", "3b", 0, 0, 0.5]], "relaxed_in": "r²SCAN", "starting_structure": "a calculated one from the Alexandria database"}, "ground_state": {"method": "r²SCAN", "program": "dft", "energy_above_hull_meV_per_atom": 18, "magnetic_order": "none"}, "notes_on_the_results": {"notes": ["With so small a gap the electrons are smeared by 0.15 eV, as a metal's are, which can put some of them across it.", "The band gap in r²SCAN is too small for Born charges, so the LO–TO splitting is left out near Γ, and the top of each band of modes may be too low. So may the highest frequency, and any gap between the bands may be too wide or not be real.", "The zone's boundary is listed only where a wave doubles the cell. The softest mode there has 77% of its kinetic energy on Sn and 23% on Mg, and moves the atoms mostly perpendicular to c. Sn moves furthest.", "The spectrum has no gap wider than 6 cm⁻¹.", "The remaining notes are on the crystal's structure and ground state.", "In r²SCAN, a gap as narrow as this crystal's is often half the real one, or less."]}, "run_times": {"this_property": ["r²SCAN single point (6 atoms, 784 k-points): 16 s on 4 vCPUs (Intel Xeon).", "r²SCAN single point, 25 runs: from 11 s (6 atoms, 784 k-points) to 39 s (12 atoms, 392 k-points) on 16 vCPUs, summing to 11 min.", "phonopy, phonon spectrum and thermal properties from given force constants (6 atoms): 1 s on 4 vCPUs (AMD EPYC).", "phonopy, phonon density of states from given force constants (6 atoms): 1 s on 4 vCPUs (AMD EPYC).", "phonopy, phonon dispersion from given force constants (6 atoms): 1 s on 4 vCPUs (AMD EPYC).", "Together these used 3.1 vCPU-hours."]}}